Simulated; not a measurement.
{"formula": "C11H13ON4Cl", "space_group": "P1", "property": "band gap", "method": {"name": "HSE06, without phonons or spin–orbit coupling, but for the values that name the coupling", "program": "dft", "known_error": "In our tests on crystals of molecules or rare-gas atoms, HSE06's gap was 2 to 4.6 eV narrower than our G₀W₀'s and 3.8 narrower than one measured band gap, though 0.3 above one edge of absorption."}, "notes": ["Coordinates of k are in the reciprocal axes of the conventional cell."], "structure": {"cell": {"a": 4.467, "b": 5.232, "c": 11.937, "alpha": 97.33, "beta": 92.77, "gamma": 94.1}, "sites": [["C", "1a", 0, 0, 0], ["C", "1a", -0.0124, 0.2529, 0.5761], ["C", "1a", 0.1362, 0.8778, 0.458], ["C", "1a", 0.1664, 0.1927, 0.6658], ["C", "1a", 0.2992, 0.8289, 0.143], ["C", "1a", 0.3171, 0.8191, 0.5474], ["C", "1a", 0.3342, -0.0216, 0.6507], ["C", "1a", 0.4352, 0.586, 0.1714], ["C", "1a", 0.6215, 0.0753, 0.838], ["C", "1a", 0.8174, 0.9325, 0.8913], ["C", "1a", 0.9782, 0.0976, 0.4726], ["H", "1a", 0.1226, 0.7547, 0.3776], ["H", "1a", 0.1965, 0.6591, 0.9828], ["H", "1a", 0.1975, 0.1303, 0.9884], ["H", "1a", 0.1711, 0.3162, 0.7459], ["H", "1a", 0.1774, 0.9148, 0.214], ["H", "1a", 0.2574, 0.4457, 0.191], ["H", "1a", 0.4468, 0.6519, 0.5366], ["H", "1a", 0.4789, 0.9741, 0.1287], ["H", "1a", 0.5887, 0.6351, 0.247], ["H", "1a", 0.5563, 0.2683, 0.8605], ["H", "1a", 0.7687, 0.5764, 0.0677], ["H", "1a", 0.8688, 0.1086, 0.0619], ["H", "1a", 0.8573, 0.4196, 0.5884], ["O", "1a", 0.5828, 0.465, 0.0789], ["N", "1a", 0.0902, 0.7667, 0.0437], ["N", "1a", 0.529, 0.9237, 0.7401], ["N", "1a", 0.6603, 0.6985, 0.7326], ["N", "1a", 0.835, 0.7045, 0.824], ["Cl", "1a", 0.7688, 0.1856, 0.3588]], "relaxed_in": "r²SCAN+rVV10", "starting_structure": "a measured one from the Crystallography Open Database"}, "values": {"band_gap_eV": 4.13, "gap_type": "indirect", "valence_top_at": "zone-boundary point k = (0.5, −0.5, 0.5)", "conduction_bottom_at": "zone-boundary point k = (0, 0.5, −0.5)", "least_direct_gap_eV": 4.28, "least_direct_gap_at": "zone-boundary point k = (0.5, −0.5, 0.5)", "band_gap_with_spin_orbit_eV": 4.13}, "ground_state": {"method": "r²SCAN+rVV10", "program": "dft", "energy_above_hull_meV_per_atom": 285, "band_gap_eV": 3.35, "magnetic_order": "none"}, "notes_on_the_results": {"notes": ["Spin–orbit coupling doesn't change the gap in r²SCAN on this structure, and so is taken not to change HSE06's.", "The remaining notes are on the crystal's structure and ground state.", "Its volume ends 7% smaller than in the measured structure from which it began. The calculation leaves out thermal and zero-point expansion."]}, "run_times": {"this_property": ["HSE06 single point with band energies (30 atoms, 24 k-points, bands at 5 k-points): 23 s on 16 vCPUs (AMD EPYC).", "r²SCAN single point, 2 runs (30 atoms): 7 s (40 k-points) and 19 s (168 k-points) on 16 vCPUs (AMD EPYC).", "r²SCAN single point with band energies, 2 runs (30 atoms, 40 k-points): 20 s (bands at 132 k-points) and 20 s (bands at 45 k-points) on 16 vCPUs.", "r²SCAN+SOC single point with band energies (30 atoms, 40 k-points, with a search for the band edges over many further k-points): 45 s on 16 vCPUs (AMD EPYC).", "Together these used 36 vCPU-minutes.", "Of these, the runs added for a study of the band edges with spin–orbit coupling (methods run: r²SCAN, r²SCAN+SOC) used 30 vCPU-minutes.", "A calculation may also rest on runs that weren't added for it."]}}